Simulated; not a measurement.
{"formula": "Ca2MoO4F", "space_group": "C2/m", "property": "relaxed structure and formation energy", "method": {"name": "r²SCAN+U (U = 2.7 eV on Mo)", "program": "dft", "known_error": "On oxides and halides with a U in our tests, it missed measured formation enthalpies by 0.03 eV per atom and volumes by 1% on average. Its competing phases and elements may have used any of our builds. Put on one zero, their energies agreed within 0.13 meV per atom in nine of ten, but about one magnetic run in fifty ended in another state."}, "notes": ["A learned potential took the relaxation's first steps, and DFT finished it. No distortion of lower symmetry was looked for, except any that an order of spins or orbitals brings, so the crystal may be unstable against one.", "The hull is built from a list of measured and predicted phases of these elements, in the same method. Most of those were relaxed by a learned potential and then loosely by DFT, which in a few left the potential's cell as it was.", "The energies of the metals with a U, and of O₂, F₂ and Cl₂, each have a shift that is fitted to measured formation enthalpies.", "In our tests on fluorides of Cr and Co, the method favoured the metal's higher valence by about 0.2 eV per metal atom, which bears on the energy above the hull.", "A label such as O1 counts that element's sites, in the structure's order.", "The formation energy is relative to fcc Ca, Mo's fitted energy, O₂'s fitted energy and F₂'s fitted energy.", "Our list of phases has no other structure of this formula, so none was compared.", "Its gap is called direct or indirect in the zone of the magnetic cell, which is 4 times as large as the crystal's primitive cell and folds its bands.", "The gap in r²SCAN+U may be too narrow, but a U on Mo or W can also open a gap in a crystal that is really a metal.", "r²SCAN+U can choose the wrong magnetic order, or give one to a crystal that really has none.", "A U can give moments to a compound with one d electron that really has none, as it does the metal SrVO₃, and VO₂, whose ions really pair."], "caution": "Some of these results are doubtful; see the notes after them.", "structure": {"cell": {"a": 9.96, "b": 3.184, "c": 6.665, "beta": 115.56}, "sites": [["Ca", "4i", 0.1787, 0, 0.693], ["Mo", "2a", 0, 0, 0], ["O", "4i", 0.1466, 0, 0.2921], ["O", "4i", 0.3882, 0, 0.0599], ["F", "2d", 0, 0.5, 0.5]], "relaxed_in": "r²SCAN+U (U = 2.7 eV on Mo)", "before_relaxation": {"source": "a calculated one from the Alexandria database", "space_group": "C2/m", "cell": {"a": 10.117, "b": 3.228, "c": 6.796, "beta": 115.96}, "sites": [["Ca", "4i", 0.1804, 0, 0.691], ["Mo", "2a", 0, 0, 0], ["O", "4i", 0.1493, 0, 0.2938], ["O", "4i", 0.3889, 0, 0.0586], ["F", "2d", 0, 0.5, 0.5]]}}, "values": {"formation_energy_eV_per_atom": -2.955, "energy_above_hull_meV_per_atom": 78, "band_gap_eV": 2.34, "gap_is_direct": false, "least_direct_gap_eV": 2.38, "density_g_per_cm3": 4.51, "volume_Å3_per_atom": 11.92, "magnetic_order": "antiferromagnetic", "kind_of_order_is_decided_in_this_method": true, "net_moment_μB_per_formula_unit": 0.0, "dimensions_of_bonding": 3, "is_polar": false, "nearest_neighbours_Å": {"Mo–O": 1.86, "Ca–F": 2.32}, "neighbours": {"Ca": "2 F at 2.32 Å and 6 O at 2.33 to 2.58 Å [1 more O at 3.28 Å]", "Mo": "6 O (2 at 1.86 and 4 at 2.08 Å) [MoO₆ octahedron, uneven bonds, angles 80 to 100°]", "O1": "1 Mo at 1.86 Å and 3 Ca (2 at 2.33 and 1 at 2.55 Å)", "O2": "2 Mo at 2.08 Å (100° apart) and 3 Ca (1 at 2.44 and 2 at 2.58 Å)", "F": "4 Ca at 2.32 Å"}, "shortest_distances_of_other_pairs_Å": {"Ca–Ca": 3.18, "Mo–Mo": 3.18, "Ca–Mo": 3.24}, "lowest_mixture_of_other_formulas": [{"formula": "Ca3MoO6", "space_group": "R-3", "share_of_atoms": 0.312, "formation_energy_eV_per_atom": -2.917, "structure_is_from": "Alexandria"}, {"formula": "CaMoO3", "space_group": "P2_1/c", "share_of_atoms": 0.312, "formation_energy_eV_per_atom": -2.637, "structure_is_from": "the Materials Project"}, {"formula": "CaF2", "space_group": "Fm-3m", "share_of_atoms": 0.188, "formation_energy_eV_per_atom": -4.259, "structure_is_from": "the Materials Project"}, {"formula": "CaMoO4", "space_group": "I4_1/a", "share_of_atoms": 0.188, "formation_energy_eV_per_atom": -2.662, "structure_is_from": "the Materials Project"}], "energy_above_that_mixture_meV_per_atom": 78}, "notes_on_the_results": {"notes": ["Through its 6 O and 2 F, Ca shares faces with 2 Ca, edges with 5 Ca and 3 Mo, and corners with 2 Ca and 3 Mo. Through its 6 O, Mo shares edges with 6 Ca and 2 Mo, and corners with 6 Ca.", "In its magnetic order, a distortion shifts atoms by up to 0.06 Å, which is averaged out in the structure that is given. Before that averaging, Mo has 6 O at 1.86 to 2.15 Å.", "Occupations of the d shells' natural orbitals, out of 1 for each spin, with U = 2.7 eV on Mo: Mo, majority 0.98, 0.42, 0.37, 0.36 × 2 and minority 0.39, 0.35, 0.32, 0.31, 0.18.", "The electrons with a U may settle in several states, and this is the lowest that a search found in this cell.", "A U works against bonds between atoms of Mo or W, and favours moments in their place. In our tests the U stretched the Mo–Mo pairs of four halides 0.6 to 0.7 Å beyond their measured lengths, which r²SCAN alone missed by 0.2 to 0.3. It stretched two other crystals' by 0.2, and left several as they were. In this crystal, atoms of Mo or W have moments, and their polyhedra share edges or faces. Not all such neighbours really bond. But if these do, their moments, their couplings and the gap may be false, and a form with shorter bonds may be more stable. An oxide may also seem much more stable than it is: of 36 with such moments, the U lowered the energy above the hull in 28, and by over 100 meV per atom in 11."]}, "run_times": {"relaxation_and_ground_state": ["The learned potential PET-MAD, first guess at the structure, which DFT may not use (8 atoms): 13 s on 4 vCPUs (AMD EPYC).", "r²SCAN+U single point, 13 runs: from 7 s (8 atoms, 108 k-points, light settings) to 15 s (16 atoms, 60 k-points, spin-polarised, light settings) on 4 vCPUs (AMD EPYC), summing to 2.2 min.", "r²SCAN+U single point, 12 runs (spin-polarised): from 8 s (16 atoms, 60 k-points, light settings) to 37 s (32 atoms, 120 k-points) on 16 vCPUs (AMD EPYC), summing to 2.5 min.", "r²SCAN+U search for the lowest filling of the orbitals, 2 runs (spin-polarised, light settings): 18 s (32 atoms, 8 k-points) and 31 s (8 atoms, 30 k-points) on 4 vCPUs (AMD EPYC).", "r²SCAN+U relaxation, 2 runs (spin-polarised): 10 s (8 atoms, 108 k-points, 8 steps) and 40 s (32 atoms, 36 k-points, 9 steps) on 16 vCPUs (AMD EPYC).", "r²SCAN+U single point with band energies, 2 runs (32 atoms, 120 k-points, spin-polarised): 60 s (bands at 53 k-points) and 90 s (bands at 125 k-points) on 16 vCPUs (AMD EPYC).", "Together these used 1.8 vCPU-hours."]}}